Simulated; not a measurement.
{"formula": "CoZn13", "space_group": "C2/m", "property": "relaxed structure and formation energy", "method": {"name": "r²SCAN", "program": "dft", "known_error": "On alloys and other crystals with few anions or none in our tests, it missed measured formation enthalpies by 0.05 eV per atom and volumes by 1.5% on average. Its competing phases and elements may have used one too. Put on one zero, their energies agreed within 0.13 meV per atom in nine of ten, but about one magnetic run in fifty ended in another state."}, "notes": ["A learned potential took the relaxation's first steps, and DFT finished it. No distortion of lower symmetry was looked for, except any that an order of spins or orbitals brings, so the crystal may be unstable against one.", "The hull is built from a list of measured and predicted phases of these elements, in the same method. Most of those were relaxed by a learned potential and then loosely by DFT, which in a few left the potential's cell as it was.", "In our tests the cohesive energies of 22 transition metals missed by 0.4 eV per atom on average, and a compound carries its elements' errors in proportion.", "The states at the Fermi level are averaged over about 0.1 eV.", "A label such as Zn1 counts that element's sites, in the structure's order.", "The formation energy is relative to ferromagnetic fcc Co (lower in r²SCAN than its usual form) and hcp Zn.", "Our list of phases has no other structure of this formula, so none was compared.", "r²SCAN puts the magnetic metals Cr, Fe and Co too low in energy beside many of their compounds, so one that has been made can seem unstable, most of all where that element is among its competing phases. In our tests, the formation energies of CoSb, Co₂P, Zr₂Co, HfCo₂, FeGe, FeSi and Cr₃Si lay about 0.1 to 0.2 eV per atom above measured ones, but those of Pt's alloys with Cr or Fe (CrPt₃, FePt, FePt₃ and Fe₃Pt) lay about as far below."], "values": {"formation_energy_eV_per_atom": -0.047, "energy_above_hull_meV_per_atom": 0, "cohesive_energy_eV_per_atom": 1.75, "band_gap_eV": 0.0, "states_at_fermi_level_per_eV_per_atom": 0.18, "unenhanced_sommerfeld_coefficient_mJ_per_K2_per_mol_of_atoms": 0.43, "density_g_per_cm3": 7.81, "volume_Å3_per_atom": 13.81, "magnetic_order": "none", "dimensions_of_bonding": 3, "is_polar": false, "nearest_neighbours_Å": {"Co–Zn": 2.49, "Zn–Zn": 2.51}, "neighbours": {"Co": "12 Zn at 2.49 to 2.56 Å [icosahedron]", "Zn1": "2 Co at 2.49 Å and 10 Zn (4 at 2.64, 2 at 2.70 and 4 at 2.73 Å) [icosahedron]", "Zn2": "12 Zn at 2.51 to 3.10 Å and 1 Co at 2.55 Å", "Zn3": "10 Zn at 2.51 to 2.72 Å", "Zn4": "11 Zn at 2.54 to 3.09 Å and 1 Co at 2.56 Å", "Zn5": "12 Zn at 2.52 to 3.10 Å and 1 Co at 2.54 Å"}, "lowest_mixture_of_other_formulas": [{"formula": "Co7Zn53", "space_group": "P2", "share_of_atoms": 0.612, "formation_energy_eV_per_atom": -0.059, "structure_is_from": "the Materials Project"}, {"formula": "Zn", "share_of_atoms": 0.388}], "energy_above_that_mixture_meV_per_atom": -11}, "measured": ["Measured at an unlisted temperature: a = 10.847 Å, b = 7.535 Å, c = 4.992 Å and β = 100.72° (Brown, Acta Crystallographica 15, 608, 1962; COD 2310277). The relaxed volume is 3.5% smaller. In the measured cell, the relaxed fractional coordinates put every atom within 0.05 Å of its measured place.", "Measured: volume 14.32 Å³/atom (diffraction)."], "structure": {"cell": {"a": 10.587, "b": 7.459, "c": 4.985, "beta": 100.81}, "sites": [["Co", "2a", 0, 0, 0], ["Zn", "2c", 0, 0, 0.5], ["Zn", "4i", 0.2219, 0, 0.8695], ["Zn", "4i", 0.3867, 0, 0.5662], ["Zn", "8j", 0.0765, 0.2928, 0.8162], ["Zn", "8j", 0.1766, 0.1798, 0.2995]], "relaxed_in": "r²SCAN", "before_relaxation": {"source": "a measured one from the Crystallography Open Database", "space_group": "C2/m", "cell": {"a": 10.847, "b": 7.535, "c": 4.992, "beta": 100.72}, "sites": [["Co", "2a", 0, 0, 0], ["Zn", "2c", 0, 0, 0.5], ["Zn", "4i", 0.219, 0, 0.861], ["Zn", "4i", 0.389, 0, 0.57], ["Zn", "8j", 0.078, 0.2975, 0.822], ["Zn", "8j", 0.1765, 0.1765, 0.3]]}}, "notes_on_the_results": {"notes": ["The relaxed crystal is itself among the listed phases, one from the Materials Project, and the Materials Project or the COD lists a sample in its space group.", "No lower state came from starting with parallel or opposed spins."]}, "run_times": {"relaxation_and_ground_state": ["r²SCAN single point, 4 runs (14 atoms): from 13 s (192 k-points, light settings) to 20 s (54 k-points, spin-polarised) on 4 vCPUs (AMD EPYC), summing to 59 s.", "r²SCAN single point, 9 runs: from 6 s (14 atoms, 252 k-points, light settings) to 42 s (28 atoms, 126 k-points, spin-polarised, light settings) on 16 vCPUs (AMD EPYC), summing to 2.7 min.", "r²SCAN relaxation, 2 runs (14 atoms): 11 s (192 k-points, 7 steps) and 29 s (480 k-points, 5 steps) on 16 vCPUs (AMD EPYC).", "r²SCAN single point with band energies (14 atoms, 252 k-points, bands at 326 k-points): 17 s on 16 vCPUs (AMD EPYC).", "Together these used 62 vCPU-minutes."]}}